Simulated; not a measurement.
{"formula": "Y2SiO5", "space_group": "P2_1/c", "property": "point defect", "of": {"defect": "N on O's site", "site": ["O", "4e", 0.292, 0.0713, 0.3404]}, "method": {"name": "HSE06 supercell at one k-point, with the atoms held where r²SCAN left them after a search in PBEsol, and corrected for its size", "program": "VASP 6.6.1, with our DFT code for the band gap and the permittivities, and pydefect 0.10.1 for the correction", "known_error": "Only two deep acceptors' levels were checked, which were 0.06 and 0.13 eV deeper than measured."}, "notes": ["The remaining notes are on the crystal's structure and ground state.", "The gap in r²SCAN is typically 20 to 30% too narrow, by our tests."], "caution": "Some of these results are doubtful; see the notes after them.", "structure": {"cell": {"a": 9.051, "b": 6.872, "c": 6.689, "beta": 106.13}, "sites": [["Y", "4e", 0.0268, 0.1253, 0.2325], ["Y", "4e", 0.3763, 0.1394, 0.0621], ["Si", "4e", 0.2995, 0.5884, 0.0277], ["O", "4e", 0.1153, 0.6352, 0.9922], ["O", "4e", 0.1139, 0.119, 0.94], ["O", "4e", 0.292, 0.0713, 0.3404], ["O", "4e", 0.3747, 0.0487, 0.728], ["O", "4e", 0.3961, 0.7188, 0.5216]], "relaxed_in": "r²SCAN", "starting_structure": "a calculated one from the Open Quantum Materials Database"}, "values": {"host_band_gap_eV": 6.52, "stable_charges": null, "transition_levels": [{"charges": "+3/+2", "above_valence_band_eV": 1.47, "below_conduction_band_eV": 5.05}, {"charges": "+2/0", "above_valence_band_eV": null, "below_conduction_band_eV": null}, {"charges": "0/-1", "above_valence_band_eV": 2.12, "below_conduction_band_eV": 4.4}]}, "ground_state": {"method": "r²SCAN", "program": "our DFT code", "energy_above_hull_meV_per_atom": 12, "magnetic_order": "none"}, "notes_on_the_results": {"notes": ["Charges from +3 to −1 were calculated, in a supercell of 64 atoms whose images lie 9.6 Å apart. There, at one mean-value k-point, away from Γ, VASP relaxed 15 defect structures with PBEsol, and then, with r²SCAN, the best at each charge that the defect held. A relaxation stops, often at its first step in the second functional, once it is predicted to gain under 4 meV more in the first or 8 meV in the second, and that gain is counted. One that runs out of steps may have up to 50 meV left. The size correction (after Kumagai and Oba) uses a static permittivity of 12.0 to 13.8 by axis. Of three sites it is on the one that is lowest at a charge of −1, by 0.39 and 0.41 eV in PBEsol. Its other charges were started only there, and on another site its levels may differ. Of the five sites that O has, only three were calculated.", "VASP then ran HSE06 on five of the defect's structures and on the perfect cell, with the atoms held. Those are the states that were stable in r²SCAN or might become so, and the hybrid hasn't tested any other charge. The valence-band top is the perfect cell's highest level, moved by r²SCAN's step from its k-point to the true top, and the gap of 6.5 eV is HSE06's by our DFT code.", "The study in r²SCAN has these doubts. The closed shell at a charge of +1 came out unstable beside a stable open one, from whose structure it wasn't started. So a lower form or spin of it may have been missed, and its energy and levels aren't settled. The hybrid ran only on its structures, so a level beside a charge of +1 isn't settled here either.", "As the Fermi level rises through the gap, the defect's charge seems to go from +3 to +2, then 0, then −1. (+3/+2) lies 1.47 eV above the valence-band top and 5.05 eV below the conduction-band bottom. (+2/0) isn't settled, and came out 1.63 eV above the valence-band top and 4.89 eV below the conduction-band bottom. It takes more than one electron at once (negative U), and there the charge +1 lies 0.27 eV higher. (0/−1) lies 2.12 eV above the valence-band top and 4.40 eV below the conduction-band bottom.", "Counting from the valence-band top, the study from r²SCAN's energies, in the same gap, has (+3/+2) at 1.22 eV; (+2/0) at 1.53 eV; (0/−1) at 2.21 eV. Not all of that study's levels are settled.", "At a charge of −1, it has 1 Si at 1.67 Å and 3 Y at 2.20 to 2.34 Å, where O had 1 Si at 1.65 Å and 3 Y at 2.25 to 2.47 Å. At a charge of 0, with one unpaired electron and 68% of the atoms' spin on one N, it has 1 Si at 1.71 Å and 3 Y at 2.28 to 2.53 Å, where O had 1 Si at 1.65 Å and 3 Y at 2.25 to 2.47 Å. At a charge of +2, with one unpaired electron and 65% of the atoms' spin on one N, it has 1 O at 1.39 Å and 3 Y at 2.39 to 2.42 Å, where O had 1 Si at 1.65 Å and 3 Y at 2.25 to 2.47 Å (of which 1 Si is now 2.41 Å away), and lies 0.4 Å off the site, and 3 O atoms have moved 0.8 to 0.9 Å off their sites. At a charge of +3, it has 2 O at 1.45 to 1.49 Å and 2 Y at 2.35 Å, where O had 1 Si at 1.65 Å and 3 Y at 2.25 to 2.47 Å (of which 1 Y is now 3.28 Å away and 1 Si is now 2.59 Å away), and lies 1.0 Å off the site, and 3 O atoms have moved 0.8 to 0.9 Å off their sites.", "No charge more positive than +3 was calculated, though it may reach one, so a level may be missing. Only the nearest neighbours are listed, so longer bonds may be left out.", "HSE06 often makes so wide a gap too narrow, by a few tenths of an eV or, in the widest, by over 2 eV, so levels may lie further from one edge or both than is given, and one just inside the true gap may be missed.", "The remaining notes are on the crystal's structure and ground state.", "The crystal lies 12 meV per atom above another structure of this formula, a measured one (COD 1542007) in space group C2/c."]}, "run_times": {"this_property": ["Our DFT code, r²SCAN single point (32 atoms, 24 k-points): 12 s on 4 vCPUs (AMD EPYC).", "Our DFT code, HSE06 single point with band energies (32 atoms, 18 k-points, bands at 2 k-points): 91 s on 16 vCPUs (AMD EPYC).", "Our DFT code, r²SCAN single point with band energies (32 atoms, 54 k-points, bands at 4 k-points): 13 s on 16 vCPUs (AMD EPYC).", "Our DFT code, r²SCAN DFPT Γ-point phonons, permittivity and Born charges with their ground state (32 atoms, 24 k-points, further k-points of its own for the field's response): 72 s on 16 vCPUs (AMD EPYC).", "pydefect, finite-size charge corrections, 20 runs: 2 to 3 s each on 4 vCPUs, summing to 54 s.", "Its runs, timed or not, include those on the perfect crystal, and the semilocal search for the defect's structures."]}}